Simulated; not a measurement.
{"formula": "BiCrGeO6", "space_group": "P4_2nm", "property": "effective masses", "method": {"name": "r²SCAN+U without spin–orbit coupling or phonons, as the bare bands' conductivity masses, averaged over each edge's carriers at 300 K", "program": "The DFT code and BoltzTraP2 26.3.1"}, "notes": ["A carrier's mass is the harmonic mean over directions.", "The distance to the next band is the least at one k-point, among the states within 0.1 eV of the edge.", "Spin–orbit coupling on its heavy atoms can change the masses markedly.", "The moments are held in their order, which a real crystal may have lost at 300 K. Another order, even of nearly the same energy, can halve or double a heavy mass.", "Values are capped at 50 mₑ. A heavier mass is only rough, and the interpolation's noise can make it far too light.", "These masses can depend strongly on the U, and with the same U two codes differed by a quarter in one of our tests. Real carriers in such a crystal may hop as small polarons, which are left out.", "The remaining notes are on the crystal's structure and ground state.", "In our tests on oxides, the gap in r²SCAN with a U missed measured ones by 0.5 eV on average, and was about as often too wide as too narrow.", "r²SCAN+U can choose the wrong magnetic order, or give one to a crystal that really has none."], "caution": "Some of these results are doubtful; see the notes after them.", "values": {"electron_mass_mₑ": 0.34, "electron_masses_by_direction_mₑ": {"in the ab plane": 0.32, "along c": 0.38}, "electron_density_of_states_mass_mₑ": 0.33, "effective_density_of_conduction_states_at_300_K_per_cm3": 4.7e+18, "conduction_bottom_at": "Γ", "distance_to_the_next_conduction_band_of_its_spin_eV": 0.99, "hole_mass_mₑ": 4.8, "hole_masses_by_direction_mₑ": {"in the ab plane": 3.2, "along c": "over 50"}, "hole_density_of_states_mass_mₑ": 6.1, "effective_density_of_valence_states_at_300_K_per_cm3": 3.8e+20, "valence_top_at": "A", "distance_to_the_next_valence_band_of_its_spin_eV": 0.32}, "structure": {"cell": {"a": 4.622, "c": 9.208}, "sites": [["Bi", "2a", 0, 0, 0], ["Cr", "2a", 0, 0, 0.3327], ["Ge", "2a", 0, 0, 0.6667], ["O", "4c", 0.1795, 0.1795, 0.5056], ["O", "4c", 0.1956, 0.1956, 0.8194], ["O", "4c", 0.206, 0.206, 0.1741]], "relaxed_in": "r²SCAN+U (U = 1 eV on Cr)", "starting_structure": "a calculated one from the Alexandria database"}, "ground_state": {"method": "r²SCAN+U", "program": "dft", "energy_above_hull_meV_per_atom": 97, "magnetic_order": "antiferromagnetic"}, "notes_on_the_results": {"notes": ["Holes, whose edge lies at A: 3.24 mₑ in the ab plane and 2100 along c, with a harmonic mean of 4.85. Their density-of-states mass, with all bands and valleys, is 6.08 mₑ. At the edge's own wavevector, the next band of its spin lies 0.52 eV lower. Among the states within 0.1 eV of the edge, that vertical distance falls to about 0.32 eV.", "HSE06 puts the valence top at M, so the holes' masses may differ from these.", "The gap of these bands, 0.63 eV, is well under HSE06's, 1.83, but HSE06 can overstate the gaps of such compounds, so either may be the nearer."], "on_the_method": {"known_error": "We have no test on magnets or on bands as narrow as its holes', whose masses depend strongly on the functional and the U, and whose real carriers often hop as small polarons."}}, "run_times": {"this_property": ["r²SCAN+U single point with band energies, 7 runs (18 atoms, 192 k-points, spin-polarised): from 16 s (bands at 1 k-point) to 81 s (bands at 320 k-points) on 16 vCPUs (AMD EPYC), summing to 5.1 min.", "BoltzTraP2, band interpolation and Boltzmann transport (18 atoms, 6 bands, 397 irreducible k-points): 21 s on 4 vCPUs (AMD EPYC).", "Together these used 83 vCPU-minutes."]}}